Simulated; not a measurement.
{"formula": "C18H4F10O6", "space_group": "Aea2", "property": "Bader charges", "method": {"name": "r²SCAN+rVV10, with Bader's analysis of the density", "program": "our DFT code", "known_error": "In our tests on over 100 crystals, our DFT code's and VASP's mean charges of an element differed by 0.01 e in the median, and by about 0.3 e at most, in perchlorates, where our DFT code's match a calculation with all the electrons."}, "notes": ["Sites are numbered by element in the order of the structure's list, and are given only where an element's atoms differ by 0.05 e or more.", "A Bader charge is not an oxidation state: in a salt it's usually smaller, and in an alloy it also counts how the atoms share the space.", "Our own script averages the atoms' charges, and gives any maximum of the density on a bond between two like atoms of a non-metal or metalloid to those atoms.", "The remaining notes are on the crystal's structure and ground state.", "In a crystal of molecules, the gap in r²SCAN+rVV10 was typically 35 to 45% narrower than by G₀W₀ in our tests."], "structure": {"cell": {"a": 16.019, "b": 9.753, "c": 10.861}, "sites": [["C", "8b", 0.0126, 0.0582, -0.0064], ["C", "8b", 0.0463, 0.195, 0], ["C", "8b", 0.0959, 0.2046, 0.2014], ["C", "8b", 0.1328, 0.0945, 0.5851], ["C", "8b", 0.1345, 0.0931, 0.4574], ["C", "8b", 0.1597, 0.2099, 0.6484], ["C", "8b", 0.1616, 0.2075, 0.3924], ["C", "8b", 0.1863, 0.3247, 0.5844], ["C", "8b", 0.1866, 0.3235, 0.4567], ["H", "8b", -0.0006, 0.2679, 0.0316], ["H", "8b", 0.0704, 0.2291, 0.912], ["O", "8b", 0.0271, 0.2085, 0.2452], ["O", "8b", 0.1172, 0.2002, 0.0838], ["O", "8b", 0.1686, 0.2058, 0.2666], ["F", "8b", 0.1046, 0.4864, 0.1474], ["F", "8b", 0.1091, 0.4819, 0.8972], ["F", "8b", 0.1596, 0.2101, 0.7705], ["F", "8b", 0.2103, 0.4351, 0.3959], ["F", "8b", 0.2107, 0.4357, 0.6455]], "relaxed_in": "r²SCAN+rVV10", "starting_structure": "a measured one from the Crystallography Open Database"}, "values": {"mean_charges_e": {"C": 0.73, "H": 0.12, "O": -1.17, "F": -0.66}, "charges_of_unlike_sites_e": {"C1": -0.16, "C2": 0.51, "C3": 2.32, "C4": 0.64, "C5": 0.65, "C6": 0.67, "C7": 0.62, "C8": 0.67, "C9": 0.65, "H1": 0.1, "H2": 0.15, "O1": -1.23, "O2": -1.12, "O3": -1.15}, "mean_basin_volumes_Å3": {"C": 8.0, "H": 5.1, "O": 15.2, "F": 15.6}}, "ground_state": {"method": "r²SCAN+rVV10", "program": "our DFT code", "energy_above_hull_meV_per_atom": 387, "magnetic_order": "none"}, "notes_on_the_results": {"notes": ["The basins leave out 3% of the cell, where the density is under 0.001 electrons per bohr³."]}, "run_times": {"this_property": ["Our DFT code, r²SCAN+rVV10 single point with Bader charges (76 atoms, 48 k-points): 2.0 min on 16 vCPUs (Intel Xeon)."]}}